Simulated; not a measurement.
{"formula": "La5Si3O13", "space_group": "P6_3/m", "property": "surface energy and band edges", "of": {"face": "(1 0 -1 1)", "termination": "half a plane of O, with La at 0.38 Å, O at 0.85 Å, half a plane of O at 0.98 Å and LaSiO at 1.34 Å beneath it as cut"}, "method": {"name": "r²SCAN on a slab, with HSE06 for the band edges that are marked so", "program": "dft", "known_error": "Magnets with a gap are untested, and on ten faces of other crystals ionisation energies were on average 0.8 eV too low in r²SCAN and 0.4 eV off in HSE06, and up to 1.7 and 1.1 too low."}, "notes": ["Those differ slightly, which adds to the error of any difference between the runs, and can by itself fail a check.", "The slab was started in the crystal's magnetic order, and no other was tried at the face.", "The band edges are the crystal's own, and leave out the face's states in the gap.", "The cut isn't flat, but goes round some atoms.", "The cut breaks 16.5 La–O (2.33 to 2.71 Å) bonds per nm², for the two new faces together.", "The slab's atoms weren't shaken in DFT, so any distortion that orders the orbitals at the face may have been missed. In our tests with a U on six faces whose ions have a choice of orbitals, shaking lowered two surface energies, by 12 and 23%.", "The slab is bare and stoichiometric. A learned potential (PET-OMat) chose its cut and starting positions, from which r²SCAN relaxed it, with its middle held. A reconstruction may have been missed.", "The remaining notes are on the crystal's structure and ground state.", "r²SCAN can choose the wrong magnetic order, or give one to a crystal that really has none."], "caution": "Some of these results are doubtful; see the notes after them.", "values": {"surface_energy_J_per_m2": 0.73, "ionisation_energy_eV": 2.46, "electron_affinity_eV": 2.31, "ionisation_energy_hse06_eV": 2.5, "electron_affinity_hse06_eV": 2.03, "empty_surface_states_below_conduction_bottom_eV": 0.2, "tensile_surface_stress_averaged_over_directions_N_per_m": 1.0, "outer_atoms_move_out_from_slab_middle_A": {"O": -0.17}}, "structure": {"cell": {"a": 9.787, "c": 7.215}, "sites": [["La", "4f", "1/3", "2/3", 0.0085], ["La", "6h", 0.0118, 0.2435, 0.25], ["Si", "6h", 0.4, 0.3676, 0.25], ["O", "2a", 0, 0, 0.25], ["O", "6h", 0.1585, 0.6822, 0.25], ["O", "6h", 0.5298, 0.122, 0.25], ["O", "12i", 0.093, 0.344, 0.5693]], "relaxed_in": "r²SCAN", "starting_structure": "a calculated one from the Materials Project", "slab": {"atoms": 126, "thickness_A": 16.5, "surface_cell": {"a": 9.79, "b": 12.16, "gamma": 66.3}}}, "ground_state": {"method": "r²SCAN", "program": "dft", "energy_above_hull_meV_per_atom": 49, "magnetic_order": "antiferromagnetic"}, "notes_on_the_results": {"notes": ["Relaxing forms new La–O bonds of 2.29 Å in place of severed ones.", "It moves O atoms by up to 1.5 Å, so the values are of a face that has rearranged, and may no longer end as it was cut.", "The surface energy isn't converged with thickness, or else the two slabs' spins or orbitals are in different states: a thinner slab gives 0.81 J/m².", "Another cut of this face gives 0.81 J/m².", "The remaining notes are on the crystal's structure and ground state.", "In r²SCAN, a gap as narrow as this crystal's is often half the real one, or less."]}, "run_times": {"this_property": ["The learned potential PET-OMat, first guess at the structure, which DFT may not use (42 atoms): 11 s on 4 vCPUs (AMD EPYC).", "The learned potential PET-OMat, screening and relaxations of candidate slabs, 4 runs: from 2.4 min (at most 96 atoms, 1 face) to 27 min (at most 200 atoms, 9 faces) on 16 vCPUs (AMD EPYC), summing to 39 min.", "r²SCAN relaxation in a fixed cell, 2 runs (84 atoms, spin-polarised, cell with vacuum): 15 s (9 k-points, 6 steps) and 23 s (6 k-points, 14 steps) on one H100 GPU.", "r²SCAN relaxation in a fixed cell, 3 runs (84 atoms, spin-polarised, cell with vacuum): from 5.9 min (12 k-points, 10 steps) to 7.8 min (6 k-points, 14 steps) on 16 vCPUs, summing to 21 min.", "r²SCAN single point (84 atoms, 9 k-points, spin-polarised, cell with vacuum): 4.3 min on 16 vCPUs (Intel Xeon).", "r²SCAN single point, 3 runs (84 atoms, cell with vacuum): from 5 s (12 k-points) to 7 s (9 k-points, spin-polarised) on one H100 GPU, summing to 19 s.", "r²SCAN single point, 4 runs (42 atoms): from 37 s (48 k-points) to 4.4 min (48 k-points, spin-polarised) on 4 vCPUs, summing to 11 min.", "r²SCAN relaxation in a fixed cell, 9 runs (spin-polarised, cell with vacuum): from 6.1 min (84 atoms, 12 k-points, 10 steps) to 46 min (126 atoms, 6 k-points, 19 steps) on 16 vCPUs (AMD EPYC), summing to 2.4 h.", "r²SCAN relaxation in a fixed cell, 2 runs (126 atoms, 12 k-points, spin-polarised, cell with vacuum): 13 min (6 steps) and 21 min (9 steps) on 32 vCPUs (AMD EPYC).", "r²SCAN single point, 11 runs: from 36 s (84 atoms, 6 k-points, cell with vacuum) to 5.2 min (42 atoms, 384 k-points, spin-polarised) on 16 vCPUs, summing to 28 min.", "r²SCAN single point, 3 runs (126 atoms, spin-polarised, cell with vacuum): from 11 min (48 k-points) to 14 min (30 k-points) on 32 vCPUs (AMD EPYC), summing to 38 min.", "r²SCAN single point with band energies, 4 runs (spin-polarised): from 27 s (42 atoms, 36 k-points, bands at 1 k-point) to 12 min (126 atoms, 12 k-points, bands at 14 k-points, cell with vacuum) on 16 vCPUs, summing to 19 min.", "r²SCAN single point with band energies, 2 runs (126 atoms, 30 k-points, bands at 14 k-points, spin-polarised, cell with vacuum): 17 to 20 min each on 32 vCPUs (AMD EPYC).", "HSE06 single point with band energies (42 atoms, 3×3×3 k-mesh, bands at 3 k-points, spin-polarised): 2.3 min on 32 vCPUs (AMD EPYC).", "HSE06 single point with band energies, 3 runs (42 atoms, 3×3×3 k-mesh, spin-polarised): from 3.1 min to 5.6 min (both of those: bands at 9 k-points) on 32 vCPUs, summing to 13 min.", "HSE06 single point, 5 runs (84 atoms, cell with vacuum): from 3.8 min (9 k-points) to 19 min (6 k-points, spin-polarised) on 16 vCPUs (AMD EPYC), summing to 47 min.", "r²SCAN relaxation in a fixed cell (126 atoms, 20 k-points, spin-polarised, cell with vacuum, 5 steps): 4.6 h on 16 vCPUs (AMD EPYC).", "Together these used 222 vCPU-hours and 57 s of an H100.", "These runs were for 5 cuts of its faces together."]}}